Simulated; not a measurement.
{"formula": "C16H12MnN8", "space_group": "C2/c", "property": "Bader charges", "method": {"name": "r²SCAN+rVV10, with Bader's analysis of the density", "program": "our DFT code", "known_error": "In our tests on over 100 crystals, our DFT code's and VASP's mean charges of an element differed by 0.01 e in the median, and by about 0.3 e at most, in perchlorates, where our DFT code's match a calculation with all the electrons."}, "notes": ["Sites are numbered by element in the order of the structure's list, and are given only where an element's atoms differ by 0.05 e or more.", "A Bader charge is not an oxidation state: in a salt it's usually smaller, and in an alloy it also counts how the atoms share the space.", "Our own script averages the atoms' charges, and gives any maximum of the density on a bond between two like atoms of a non-metal or metalloid to those atoms.", "The remaining notes are on the crystal's structure and ground state.", "Without a U, the gap in r²SCAN+rVV10 of a compound with moments on an open d shell can be several times too narrow.", "r²SCAN+rVV10 can choose the wrong magnetic order, or give one to a crystal that really has none."], "caution": "The crystal's structure or ground state is in some doubt; see the notes after the results.", "values": {"mean_charges_e": {"Mn": 1.58, "C": 0.57, "N": -1.44, "H": 0.07}, "charges_of_unlike_sites_e": {"C1": 1.77, "C2": 0.02, "C3": -0.02, "C4": -0.03, "C5": 1.77, "C6": 0.54, "C7": -0.03, "C8": 0.53, "N1": -1.53, "N2": -1.43, "N3": -1.43, "N4": -1.36, "H1": 0.04, "H2": 0.06, "H3": 0.05, "H4": 0.07, "H5": 0.1, "H6": 0.09}, "mean_basin_volumes_Å3": {"Mn": 10.0, "C": 9.9, "N": 17.8, "H": 6.4}}, "structure": {"cell": {"a": 16.595, "b": 9.605, "c": 11.825, "beta": 119.59}, "sites": [["Mn", "4c", 0.25, 0.25, 0], ["C", "8f", 0.044, 0.1622, 0.9503], ["C", "8f", 0.0516, 0.1529, 0.2707], ["C", "8f", 0.104, 0.282, 0.3395], ["C", "8f", 0.0847, 0.3592, 0.4232], ["C", "8f", 0.1098, 0.1744, 0.6998], ["C", "8f", 0.1346, 0.4792, 0.4799], ["C", "8f", 0.1752, 0.3303, 0.3195], ["C", "8f", 0.2206, 0.4527, 0.378], ["N", "8f", 0.0407, 0.1229, 0.5971], ["N", "8f", 0.123, 0.1905, 1.0033], ["N", "8f", 0.178, 0.2119, 0.791], ["N", "8f", 0.2006, 0.4721, 0.9564], ["H", "8f", 0.0612, 0.1354, 0.187], ["H", "8f", 0.0301, 0.328, 0.4429], ["H", "8f", 0.0842, 0.0634, 0.3351], ["H", "8f", 0.1209, 0.5412, 0.5452], ["H", "8f", 0.194, 0.2749, 0.256], ["H", "8f", 0.2742, 0.5053, 0.8606]], "relaxed_in": "r²SCAN+rVV10", "starting_structure": "a measured one from the Crystallography Open Database"}, "ground_state": {"method": "r²SCAN+rVV10", "program": "our DFT code", "energy_above_hull_meV_per_atom": 234, "magnetic_order": "antiferromagnetic"}, "notes_on_the_results": {"notes": ["The basins leave out 6% of the cell, where the density is under 0.001 electrons per bohr³.", "The remaining notes are on the crystal's structure and ground state.", "The crystal's relaxation moved far from the starting structure.", "Its volume ends 8% smaller and its cell's c ends 10% shorter than in the measured structure from which it began. The calculation leaves out thermal and zero-point expansion."]}, "run_times": {"this_property": ["Our DFT code, r²SCAN+rVV10 single point with Bader charges (74 atoms, 48 k-points, spin-polarised): 5.0 min on 16 vCPUs (Intel Xeon)."]}}